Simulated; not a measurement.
{"formula": "CsLiZrSe3", "space_group": "P2_1/m", "property": "spin–orbit splittings at the band edges", "method": {"name": "r²SCAN with spin–orbit coupling", "program": "dft", "known_error": "In our tests on 11 semiconductors with no atom heavier than tellurium, r²SCAN's split-off energies were typically 5% under the measured ones (in Carrier and Wei, arXiv:cond-mat/0403409), while its gaps are usually too narrow, and its spin splittings have had only one test against measurement (Sakano et al., arXiv:1205.3005)."}, "notes": ["The bands, and so the gap, were made self-consistent with spin–orbit coupling, with no atom moved.", "The crystal has an inversion, which with time reversal keeps every level twofold, so no band's spins are split.", "Coordinates of k are in the reciprocal axes of the conventional cell.", "The remaining notes are on the crystal's structure and ground state.", "The gap in r²SCAN+rVV10 is typically 20 to 30% too narrow, by our tests."], "caution": "The crystal's structure or ground state is in some doubt; see the notes after the results.", "structure": {"cell": {"a": 9.259, "b": 4.002, "c": 9.957, "beta": 112.36}, "sites": [["Cs", "2e", 0.2284, 0.25, 0.265], ["Li", "2e", 0.0753, 0.25, 0.6034], ["Zr", "2e", 0.6806, 0.25, 0.1532], ["Se", "2e", 0.1333, 0.25, 0.871], ["Se", "2e", 0.5255, 0.25, 0.8549], ["Se", "2e", 0.7848, 0.25, 0.4356]], "relaxed_in": "r²SCAN+rVV10", "starting_structure": "a calculated one from the Alexandria database"}, "values": {"r²SCAN_gap_without_the_coupling_eV": 1.38, "r²SCAN_gap_with_the_coupling_eV": 1.26, "valence_top_at": "Γ", "conduction_bottom_at": "zone-boundary point k = (0, 0, 0.5)", "valence_spin_splitting_meV": 0, "valence_spin_splitting_coefficient_α_eV_Å": 0, "conduction_spin_splitting_meV": 0, "conduction_spin_splitting_coefficient_α_eV_Å": 0}, "ground_state": {"method": "r²SCAN+rVV10", "program": "dft", "energy_above_hull_meV_per_atom": 7, "magnetic_order": "none"}, "notes_on_the_results": {"notes": ["Without the coupling, neither edge is a threefold level that lies clear of the other bands, so no split-off energy is given.", "The remaining notes are on the crystal's structure and ground state.", "The crystal lies 7 meV per atom above another structure of this formula, one from OQMD in space group Cmcm."]}, "run_times": {"this_property": ["r²SCAN single point, 2 runs (12 atoms): 9 s (32 k-points) and 29 s (120 k-points) on 4 vCPUs (Intel Xeon).", "r²SCAN single point with band energies (12 atoms, 32 k-points, bands at 85 k-points): 8 s on 16 vCPUs (AMD EPYC).", "r²SCAN single point with band energies (12 atoms, 32 k-points, bands at 25 k-points): 19 s on 4 vCPUs (Intel Xeon).", "r²SCAN+SOC single point with band energies (12 atoms, 32 k-points, with a search for the band edges over many further k-points): 12 s on 16 vCPUs (AMD EPYC).", "Together these used 9.1 vCPU-minutes."]}}